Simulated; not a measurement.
{"formula": "Pb2Zn3(PO4)2(TeO3)2", "space_group": "P2_1/c", "property": "spin–orbit splittings at the band edges", "method": {"name": "r²SCAN with spin–orbit coupling", "program": "dft", "known_error": "In our tests on 11 semiconductors with no atom heavier than tellurium, r²SCAN's split-off energies were typically 5% under the measured ones (in Carrier and Wei, arXiv:cond-mat/0403409), while its gaps are usually too narrow, and its spin splittings have had only one test against measurement (Sakano et al., arXiv:1205.3005)."}, "notes": ["The bands, and so the gap, were made self-consistent with spin–orbit coupling, with no atom moved.", "The crystal has an inversion, which with time reversal keeps every level twofold, so no band's spins are split.", "Coordinates of k are in the reciprocal axes of the conventional cell.", "The remaining notes are on the crystal's structure and ground state.", "The gap in r²SCAN is typically 20 to 30% too narrow, by our tests.", "With spin–orbit coupling a gap in r²SCAN is usually too narrow, so it needn't be nearer the real one than the gap without."], "caution": "The crystal's structure or ground state is in some doubt; see the notes after the results.", "values": {"r²SCAN_gap_without_the_coupling_eV": 3.4, "r²SCAN_gap_with_the_coupling_eV": 3.24, "valence_top_at": "Γ", "conduction_bottom_at": "zone-boundary point k = (0.5, 0, 0)", "valence_spin_splitting_meV": 0, "valence_spin_splitting_coefficient_α_eV_Å": 0, "conduction_spin_splitting_meV": 0, "conduction_spin_splitting_coefficient_α_eV_Å": 0}, "structure": {"cell": {"a": 5.272, "b": 7.886, "c": 15.246, "beta": 89.62}, "sites": [["Pb", "4e", 0.4996, 0.0545, 0.1969], ["Zn", "2a", 0, 0, 0], ["Zn", "4e", 0.0124, 0.1149, 0.6149], ["P", "4e", 0.0385, 0.2436, 0.8064], ["Te", "4e", 0.4892, 0.2219, 0.4872], ["O", "4e", 0.0911, 0.1037, 0.8741], ["O", "4e", 0.1539, 0.0869, 0.3379], ["O", "4e", 0.1906, 0.1985, 0.721], ["O", "4e", 0.2449, 0.7555, 0.7133], ["O", "4e", 0.2473, 0.736, 0.4311], ["O", "4e", 0.2913, 0.1122, 0.0491], ["O", "4e", 0.297, 0.0456, 0.5409]], "relaxed_in": "r²SCAN", "starting_structure": "a measured one from the Crystallography Open Database"}, "ground_state": {"method": "r²SCAN", "program": "dft", "energy_above_hull_meV_per_atom": 0, "magnetic_order": "none"}, "notes_on_the_results": {"notes": ["Without the coupling, neither edge is a threefold level that lies clear of the other bands, so no split-off energy is given.", "The remaining notes are on the crystal's structure and ground state.", "The ground state's band edges weren't searched for again with spin–orbit coupling, so its gap with that may be too wide."]}, "run_times": {"this_property": ["r²SCAN+SOC single point with band energies (46 atoms, 16 k-points, with a search for the band edges over many further k-points): 49 s on 16 vCPUs (AMD EPYC)."]}}